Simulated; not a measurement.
{"formula": "Rb3PuF6", "space_group": "C2", "property": "refractive index and optical absorption", "method": {"name": "r²SCAN by independent particles, moved to HSE06's gap, without excitons, local fields, phonons or spin–orbit coupling", "program": "dft", "known_error": "We have no test on magnets, and in our tests on 54 other crystals with direct gaps over 1.2 eV, it missed the refractive index measured below the gap by 3% on average."}, "notes": ["Spin–orbit coupling, which is left out, splits a partly filled f shell, and may change the gap and this spectrum markedly.", "The onsets share the error of HSE06's gap. We have no test on such magnets, and in our tests on four magnetic dioxides of actinides HSE06 missed the measured gap by 0.3 eV on average.", "Coordinates of k are in the reciprocal axes of the conventional cell.", "The remaining notes are on the crystal's structure and ground state.", "A partly filled 5f shell has several states in r²SCAN, and a calculation can end in one that is up to 0.1 eV per atom above the lowest, with another gap and another ranking of the magnetic orders.", "r²SCAN puts the filled 5f levels of plutonium too high and the empty ones too low, so the real gap may be much wider than r²SCAN's, as it was by 1.5 to 2 eV in our tests of three dioxides.", "With spin–orbit coupling a gap in r²SCAN is usually too narrow, so it needn't be nearer the real one than the gap without.", "r²SCAN can choose the wrong magnetic order, or give one to a crystal that really has none."], "caution": "Some of these results are doubtful; see the notes after them.", "structure": {"cell": {"a": 11.649, "b": 6.765, "c": 6.818, "beta": 125.29}, "sites": [["Rb", "2a", 0, 0, 0], ["Rb", "4c", 0.2491, 0.9786, 0.7276], ["Pu", "2b", 0, 0.5045, 0.5], ["F", "4c", 0.0718, 0.2631, 0.3617], ["F", "4c", 0.0749, 0.7199, 0.3395], ["F", "4c", 0.2205, 0.5729, 0.8453]], "relaxed_in": "r²SCAN", "starting_structure": "a calculated one from the Alexandria database"}, "values": {"refractive_index_at_long_wavelengths": 1.44, "electronic_permittivity": 2.08, "refractive_index_at_589_nm": 1.45, "birefringence_at_long_wavelengths": 0.009, "birefringence_at_589_nm": 0.01, "abbe_number": 69, "onset_of_direct_absorption_at_1_per_μm_eV": 5.56, "onset_above_band_gap_eV": 2.2, "onset_of_direct_absorption_at_10_per_μm_eV": 5.99, "direct_absorption_at_589_nm_per_μm": 0, "efficiency_of_an_ideal_solar_cell_0.5_μm_thick_by_direct_absorption_percent": 0.1}, "ground_state": {"method": "r²SCAN", "program": "dft", "energy_above_hull_meV_per_atom": 36, "magnetic_order": "ferromagnetic", "kind_of_order_is_decided_in_this_method": false}, "notes_on_the_results": {"notes": ["Every transition is moved up by 2.05 eV, which makes the least direct gap 3.37 eV, as in HSE06. That is also its band gap, to within 0.02 eV.", "The transition across r²SCAN's least direct gap, at the zone-boundary point k = (0, 0, 0.5), is forbidden or nearly so: its Kane energy 2|p|²/m is under 0.01 eV. No transition at that point up to 3.0 eV higher has a mean Kane energy of 1 eV.", "Direct absorption that is under 1 per μm, but can still matter in a thick piece, begins at the least direct gap of 3.37 eV.", "Some polarisation reaches 1 per μm at 4.05 eV, but from 4.09 to 5.50 eV none does, and only at 5.81 eV do they all. The first polarisation lies at 59° from c and the last at 5° from a, 71° apart. In between, the strongest absorption falls back to 0.07 per μm, at 4.14 eV.", "Up to 10 eV, the mean ε₂, smoothed by 0.1 eV, has a peak of 0.47 at 6.1 eV.", "The shift exceeds the gap that it corrects, so the strength of the absorption near the edge is uncertain. Where that absorption is strong, the index is uncertain too, even at long wavelengths. In a magnet one shift for all transitions is crude, and those within an ion's own shell, which colour many such crystals, are missing. With Pu, spin–orbit coupling could lower the edge by anything from almost nothing to about 1.2 eV, and no value from this spectrum is corrected for that. If p, d or f levels of Pu form a band edge, spin–orbit coupling mixes them, which can brighten a weak or forbidden transition, though not one that parity forbids, and can shrink the spread between polarisations. r²SCAN misplaces the f levels of Pu, so the transitions from or to them are unreliable.", "A weaker band lies below the main absorption, and the onset at 1 per μm may be either's.", "The remaining notes are on the crystal's structure and ground state.", "Another structure of this formula, one from Alexandria in space group P2_1/c, lies 6 meV per atom below the crystal.", "The ground state's moments on plutonium are the spins alone, without the orbital moments that spin–orbit coupling brings. The real moments on plutonium, and their order, may be quite different, or they may vanish.", "The magnetic order is undecided, since the lowest states are too close to rank with confidence."]}, "run_times": {"this_property": ["HSE06 single point with band energies, 2 runs (10 atoms, 3×3×3 k-mesh, bands at 6 k-points, spin-polarised): 3.2 to 4.7 min each on 16 vCPUs (Intel Xeon).", "PBEsol+U single point, 3 runs (10 atoms, 16 k-points, spin-polarised): 10 to 43 s each on 4 vCPUs (Intel Xeon), summing to 85 s.", "PBEsol+U search for the lowest filling of the orbitals (10 atoms, 16 k-points, spin-polarised, light settings): 1.7 min on 4 vCPUs (Intel Xeon).", "r²SCAN single point with independent-particle optics, 2 runs (10 atoms, 192 k-points, spin-polarised): 66 s (1 k-point for the optics, 27 empty bands) and 3.8 min (54 empty bands, k·p interpolation between the k-points) on 16 vCPUs.", "Together these used 3.6 vCPU-hours."]}}